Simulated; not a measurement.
{"formula": "Ca8PdIn2", "space_group": "C2/m", "property": "relaxed structure and formation energy", "method": {"name": "r²SCAN", "program": "dft", "known_error": "On alloys and other crystals with few anions or none in our tests, it missed measured formation enthalpies by 0.05 eV per atom and volumes by 1.5% on average. Its competing phases and elements may have used any of our builds. Put on one zero, their energies agreed within 0.13 meV per atom in nine of ten, but about one magnetic run in fifty ended in another state."}, "notes": ["A learned potential took the relaxation's first steps, and DFT finished it. No distortion of lower symmetry was looked for, except any that an order of spins or orbitals brings, so the crystal may be unstable against one.", "The hull is built from a list of measured and predicted phases of these elements, in the same method. Most of those were relaxed by a learned potential and then loosely by DFT, which in a few left the potential's cell as it was.", "In our tests the cohesive energies of 22 transition metals missed by 0.4 eV per atom on average, and a compound carries its elements' errors in proportion.", "The states at the Fermi level are averaged over about 0.1 eV.", "A label such as Ca1 counts that element's sites, in the structure's order.", "The formation energy is relative to fcc Ca, fcc Pd (ferromagnetic in r²SCAN, unlike the real metal; the moments lower that metal by about 10 meV per Pd atom) and tetragonal In.", "Our list of phases has no other structure of this formula, so none was compared."], "values": {"formation_energy_eV_per_atom": -0.39, "energy_above_hull_meV_per_atom": 46, "cohesive_energy_eV_per_atom": 2.71, "band_gap_eV": 0.0, "states_at_fermi_level_per_eV_per_atom": 0.76, "unenhanced_sommerfeld_coefficient_mJ_per_K2_per_mol_of_atoms": 1.8, "density_g_per_cm3": 3.1, "volume_Å3_per_atom": 31.96, "magnetic_order": "none", "dimensions_of_bonding": 3, "is_polar": false, "nearest_neighbours_Å": {"Ca–Pd": 2.97, "Ca–In": 3.22}, "neighbours": {"Ca1": "1 Pd at 3.06 Å, 2 In at 3.47 Å and 7 Ca at 3.54 to 3.92 Å", "Ca2": "1 Pd at 2.97 Å, 3 In (1 at 3.31 and 2 at 3.39 Å) and 7 Ca at 3.59 to 3.92 Å", "Ca3": "3 In (1 at 3.22 and 2 at 3.44 Å) and 10 Ca at 3.59 to 4.15 Å [1 more In at 4.11 Å]", "Ca4": "1 In at 3.22 Å, 2 Pd at 3.22 Å and 8 Ca at 3.43 to 4.15 Å", "Pd": "8 Ca (2 at 2.97, 2 at 3.06 and 4 at 3.22 Å) [cube]", "In": "9 Ca at 3.22 to 3.47 Å"}, "lowest_mixture_of_other_formulas": [{"formula": "Ca8In3", "space_group": "P-1", "share_of_atoms": 0.667, "formation_energy_eV_per_atom": -0.423, "structure_is_from": "the Materials Project"}, {"formula": "Ca5Pd2", "space_group": "C2/c", "share_of_atoms": 0.212, "formation_energy_eV_per_atom": -0.484, "structure_is_from": "the Materials Project"}, {"formula": "Ca3Pd", "space_group": "Pnma", "share_of_atoms": 0.121, "formation_energy_eV_per_atom": -0.424, "structure_is_from": "the Materials Project"}], "energy_above_that_mixture_meV_per_atom": 46}, "structure": {"cell": {"a": 18.701, "b": 5.446, "c": 7.278, "beta": 108.46}, "sites": [["Ca", "4i", 0.0962, 0, 0.4268], ["Ca", "4i", 0.1521, 0, 0.9518], ["Ca", "4i", 0.2936, 0, 0.7104], ["Ca", "4i", 0.4782, 0, 0.2117], ["Pd", "2a", 0, 0, 0], ["In", "4i", 0.3188, 0, 0.2929]], "relaxed_in": "r²SCAN", "before_relaxation": {"source": "a calculated one from the Alexandria database", "space_group": "C2/m", "cell": {"a": 18.714, "b": 5.483, "c": 7.273, "beta": 108.84}, "sites": [["Ca", "4i", 0.096, 0, 0.4261], ["Ca", "4i", 0.1521, 0, 0.951], ["Ca", "4i", 0.2945, 0, 0.712], ["Ca", "4i", 0.4789, 0, 0.213], ["Pd", "2a", 0, 0, 0], ["In", "4i", 0.3192, 0, 0.2929]]}}, "notes_on_the_results": {"notes": ["No lower state came from starting with parallel or opposed spins."]}, "run_times": {"relaxation_and_ground_state": ["The learned potential PET-MAD, first guess at the structure, which DFT may not use (11 atoms): 9 s on 4 vCPUs (AMD EPYC).", "r²SCAN single point, 2 runs (11 atoms): 18 s (120 k-points, light settings) and 29 s (24 k-points, spin-polarised) on 4 vCPUs (AMD EPYC).", "r²SCAN single point, 9 runs (11 atoms): from 12 s (240 k-points) to 40 s (120 k-points, spin-polarised, light settings) on 16 vCPUs (AMD EPYC), summing to 3.2 min.", "r²SCAN relaxation (11 atoms, 135 k-points, 5 steps): 15 s on 16 vCPUs (AMD EPYC).", "r²SCAN single point with band energies (11 atoms, 144 k-points, bands at 204 k-points): 25 s on 16 vCPUs (AMD EPYC).", "Together these used 66 vCPU-minutes."]}}